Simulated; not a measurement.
{"formula": "NiCu2Au8", "space_group": "C2/m", "property": "Mössbauer parameters", "of": {"nucleus": "197Au"}, "method": {"name": "r²SCAN", "program": "dft", "known_error": "Those of linear gold(I) were 11 to 38% too small, and those of square-planar gold(III) up to 1.9 mm/s off, most of all where the measured one is near zero. These runs use the DFT code's usual PAW data, as the ground state did."}, "notes": ["The hyperfine field rests on the calculated magnetic order, leaves out its orbital and dipolar parts, which can be as large, and isn't given as a value. It has hardly been tested at this nucleus, and may be several times off.", "Spin–orbit coupling is left out, which can move the gradients at and beside Au. In our tests it moved some heavy elements' by next to nothing, and Bi's in Bi₂Se₃ by over half.", "The gradients are those of the magnetic state, whose order, uneven filling of the orbitals or slight distortion can give a site a gradient or an asymmetry that the structure's symmetry forbids."], "caution": "Some of these results are doubtful; see the notes after them.", "values": {"sites": {"Au1": {"isomer_shift_mm_per_s": null, "quadrupole_splitting_mm_per_s": 0.56, "Vzz_1e21_V_per_m2": 5.28, "asymmetry": 0.03, "Vzz_axis": "at 22° to its shortest bond (to Cu)", "contact_hyperfine_field_T": null}, "Au2": {"isomer_shift_mm_per_s": null, "quadrupole_splitting_mm_per_s": 0.16, "Vzz_1e21_V_per_m2": 1.51, "asymmetry": 0.38, "Vzz_axis": "at 70° to its shortest bond (to Ni)", "contact_hyperfine_field_T": null}, "Au3": {"isomer_shift_mm_per_s": null, "quadrupole_splitting_mm_per_s": 0.61, "Vzz_1e21_V_per_m2": 5.48, "asymmetry": 0.54, "Vzz_axis": "at 39° to its shortest bond (to Cu)", "contact_hyperfine_field_T": null}, "Au4": {"isomer_shift_mm_per_s": null, "quadrupole_splitting_mm_per_s": 0.3, "Vzz_1e21_V_per_m2": 2.74, "asymmetry": 0.47, "Vzz_axis": "at 41° to its shortest bond (to Cu)", "contact_hyperfine_field_T": null}}}, "structure": {"cell": {"a": 14.101, "b": 4.087, "c": 6.364, "beta": 107.68}, "sites": [["Ni", "2a", 0, 0, 0], ["Cu", "4i", 0.2756, 0, 0.3614], ["Au", "4i", 0.0991, 0, 0.4536], ["Au", "4i", 0.1785, 0, 0.9191], ["Au", "4i", 0.3567, 0, 0.8019], ["Au", "4i", 0.4558, 0, 0.2652]], "relaxed_in": "r²SCAN", "starting_structure": "a calculated one from the Alexandria database"}, "ground_state": {"method": "r²SCAN", "program": "dft", "energy_above_hull_meV_per_atom": 44, "magnetic_order": "antiferromagnetic", "kind_of_order_is_decided_in_this_method": false}, "notes_on_the_results": {"notes": ["The parameters are for atoms at rest. Velocities are for the γ ray of 77.3 keV. The splitting has the sign of eQVzz, for the ground level's tabulated quadrupole moment Q of +547 mb (Stone, IAEA, INDC(NDS)-0833, 2021). A site's number counts its element's sites in the structure's order.", "At Au1 the isomer shift comes out as +0.37 mm/s.", "At Au1 the calculation gives a contact hyperfine field of size 4.8 T.", "At Au2 the isomer shift comes out as +0.41 mm/s.", "At Au2, a coarser mesh of k-points changes the quadrupole splitting by 0.02 mm/s.", "At Au2 the calculation gives a contact hyperfine field of size 4.2 T.", "At Au3 the isomer shift comes out as +0.47 mm/s.", "At Au3 the calculation gives a contact hyperfine field of size 3.6 T.", "At Au4 the isomer shift comes out as +0.06 mm/s.", "At Au4, a coarser mesh of k-points changes the quadrupole splitting by 0.02 mm/s.", "At Au4 the calculation gives a contact hyperfine field of size 0.4 T.", "By Löwdin's projections in the DFT code, Au1's d orbitals hold 9.77 electrons, and dxy + dx²−y² − (dxz + dyz)/2 − dz² is −0.01, with z along the axis of Vzz; Au3's d orbitals hold 9.76 electrons, and dxy + dx²−y² − (dxz + dyz)/2 − dz² is −0.01, with z along the axis of Vzz; Au4's d orbitals hold 9.76 electrons, and dxy + dx²−y² − (dxz + dyz)/2 − dz² is −0.01, with z along the axis of Vzz. These counts move charge from anions to cations, so they compare only between sites with like neighbours, and to about 0.03 electron. A positive imbalance makes Vzz more positive, but uneven p orbitals, which aren't counted, often outweigh it.", "The isomer shift is against a source in Pt, from the density at the nucleus by a straight line that is fitted to the measured shifts of 12 sites. It misses those by nearly a fifth of their range, so the shift isn't given as a value.", "The remaining notes are on the crystal's structure and ground state.", "The magnetic order is undecided, since the lowest states are too close to rank with confidence. Only some starts reach its moments, and DFT often gives such a metal moments that the real one lacks, so this one's may not be real."]}, "run_times": {"this_property": ["r²SCAN single point with electric field gradients (22 atoms, 576 k-points, spin-polarised): 2.5 min on 60 vCPUs (Intel Xeon).", "r²SCAN single point with electric field gradients on a coarser k-mesh as a check (22 atoms, 252 k-points, spin-polarised): 5.2 min on 16 vCPUs (Intel Xeon).", "r²SCAN single point (22 atoms, 288 k-points, spin-polarised): 2.5 min on 16 vCPUs (AMD EPYC).", "Together these used 4.5 vCPU-hours."]}}